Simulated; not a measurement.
{"formula": "FeWO4", "space_group": "P2/c", "property": "quasiparticle band gap", "method": {"name": "G₀W₀ from r²SCAN, without phonons or spin–orbit coupling, but for the values that name the coupling", "program": "VASP 6.6.1", "known_error": "In our tests on 16 magnetic insulators of 3d metals, G₀W₀ from r²SCAN missed the measured gap, mostly an optical one, by 0.35 eV on average and by 1.1 at worst, and was usually too narrow."}, "notes": ["The d orbitals of Fe are filled as in the ground state, but neither r²SCAN nor G₀W₀ has a U.", "Whether the gap is direct is judged in the zone of the magnetic cell, which is twice as large as the crystal's primitive cell and folds its bands.", "VASP gives the quasiparticle levels, in the ground state's magnetic order, and our own scripts extrapolate them in k-points and basis and interpolate them between k-points.", "The remaining notes are on the crystal's structure and ground state.", "r²SCAN+U can choose the wrong magnetic order, or give one to a crystal that really has none."], "caution": "Some of these results are doubtful; see the notes after them.", "structure": {"cell": {"a": 4.763, "b": 5.686, "c": 4.995, "beta": 90.15}, "sites": [["Fe", "2e", 0, 0.1718, 0.25], ["W", "2f", 0.5, 0.6799, 0.25], ["O", "4g", 0.2456, 0.1247, 0.6069], ["O", "4g", 0.2888, 0.3911, 0.0652]], "relaxed_in": "r²SCAN+U (U = 2.5 eV on Fe and 3 eV on W)", "starting_structure": "a measured one from the Crystallography Open Database"}, "values": {"band_gap_eV": 1.15, "gap_type": "indirect, but nearly direct", "least_direct_gap_eV": 1.17, "numerical_error_eV": 0.17, "band_gap_with_spin_orbit_eV": 1.11, "band_gap_in_r²SCAN_eV": 0.53, "quasiparticle_weight_at_valence_top": 0.58, "quasiparticle_weight_at_conduction_bottom": 0.72}, "ground_state": {"method": "r²SCAN+U", "program": "our DFT code", "energy_above_hull_meV_per_atom": 0, "band_gap_eV": 1.82, "band_gap_with_spin_orbit_eV": 1.79, "magnetic_order": "antiferromagnetic"}, "notes_on_the_results": {"notes": ["Other k-points, in another valley or along a flat band, lie so near an edge in energy that whether the gap is direct is too close to tell.", "By their charge within the atoms' spheres, at the nearest k-points that were calculated, the states at the top are 86% Fe d, and those at the bottom 55% W d, 16% Fe d and 11% O p. In these runs r²SCAN's own gap is 0.53 eV, and these two states lie 0.58 eV apart in it. The electrons' permittivity ε∞, in the RPA on r²SCAN's orbitals, is 6.5 on the finest mesh. The quasiparticles' weights Z are 0.58 at the top and 0.72 at the bottom.", "Convergence: meshes of 8 and 12 k-points, with the screening and the empty bands cut off at 100 eV, put the two edge states 1.26 eV apart. Extrapolating the mesh changes that by 0.00 eV, and extrapolating the basis by −0.11 eV. These steps are numerical, and only their sum is G₀W₀'s gap. The basis's effect was found on a coarse mesh, in the chemical cell with parallel spins, with cutoffs of up to 390 eV, and carried to these states by a fit on their orbitals. The gap's numerical error is about ±0.17 eV, mostly from the basis.", "With spin–orbit coupling and the spins along c, the gap is 1.11 eV. The shifts are those of like states in self-consistent r²SCAN+U, at the edges' k-points and others near them in energy. That run has a U of 4 eV, starts from the collinear filling of the d orbitals, and tries no other.", "With a weight Z as low as 0.58 the one-step correction is unreliable, which the numerical error doesn't cover.", "The remaining notes are on the crystal's structure and ground state.", "The lowest calculated mixture of competing phases rests on the fitted energy of Fe, with which that metal's compounds are usually off by 0.1 eV for each of its atoms, and seldom by over 0.3. Alloys and other metal-rich compounds of Fe are left out in r²SCAN+U, and one of them might lower the mixture."]}, "run_times": {"this_property": ["Our DFT code, r²SCAN+U single point with band energies (24 atoms, 150 k-points, bands at 4 k-points, spin-polarised): 23 s on 16 vCPUs (Intel Xeon)."]}}